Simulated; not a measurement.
{"material": "amorphous SiO₂/largely crystalline HfO₂ with an oxide layer of 50% Ge and 50% Sr, at 3.6×10¹⁴ cations/cm²", "family": "thinner and thicker dipole layers between amorphous silica and largely crystalline hafnia", "design": {"dopant": "Sr", "codopant": "Ge", "share": 50, "cations": 4}, "added_cations_1e14_per_cm2": {"Ge": 1.81, "Sr": 1.81}, "method": "Learned potentials made this structure. NEP89 quenched the two films, and PET-MAD relaxed them, and then, with every mass set to 25 u, melted the middle of the stack at 5000 K, held it at 3200 K for 4.5 ps, cooled it to 1400 K in 9 ps and then to 100 K, and relaxed it. r²SCAN at 500 eV (PAW, Γ point, dipole correction) then relaxed it for up to 12 steps, towards 0.12 eV/Å. Atoms tagged 0 stayed where the potentials put them, and those tagged 2 moved as one body. The undoped stacks' and crystalline oxides' values were calculated beforehand in the DFT code, with the same PAW files. A threshold shift is the vacuum step of a blank, which is the same stack with a layer of HfO₂, less this stack's. The blank's layer has as many cations as this one. What HSE06 adds to the blank is taken from a blank with eight. No cell was tested for whether bonds still join the silica to the hafnia.", "check_against_measurements": "At this dose the method failed its check. With La, Al and Y, mean shifts from the blank were 0.165 V off, where predicting no shift gives 0.166, though the three came out in the measured order. From the stack with no layer, which wasn't the check's zero, they were 0.05 V off. The measured values were interpolated or scaled from other doses, and the other elements and quantities are unchecked at this one. No measured shift was compared for Ge. Measured with Sr alone, in other stacks: the most negative of five caps of unknown dose (Kirsch et al., Applied Physics Letters, 2008), whose shifts were 0.25 to 0.6 V in size (Sivasubramani et al., VLSI Symposium 2007).", "limits": "There is no silicon channel, gate metal or fixed charge, and the layer was put at the interface by hand. The potentials have no explicit long-range electrostatics. PET-MAD's energies favour large dipoles more than r²SCAN's do, so it probably exaggerates differences between layers. The slab's free faces can set its gap. The melt's height is fixed by an assumed volume for each oxide, which the added thickness mostly repeats.", "note": "This is one small glass. Its step scatters from glass to glass by 0.6 to 1.2 V, depending on the layer, so only the mean of many is a prediction. A state's shares are as the DFT code divides it among the atoms, and another division would give other shares.", "zero_of_the_shifts": "The blank only adds HfO₂ to HfO₂, which should shift nothing, yet its vacuum step lies 0.21 ± 0.05 V from that of the stack with no layer, for an unknown cause. So the zero of these shifts is unsure by about that much, and those from the blank were mostly more negative than the measured ones.", "threshold_shift_of_all_cells_V": {"mean": -0.44, "standard_error": 0.072, "cells": 128, "mean_from_the_stack_with_no_layer": -0.226}, "r2SCAN": {"vacuum_step_hafnia_less_silica_eV": -1.361, "slab_gap_eV": 4.477, "highest_filled_state_shares": {"O": 0.96, "Si": 0.03, "Hf": 0.01, "Ge": 0.0, "Sr": 0.0}, "lowest_empty_state_shares": {"O": 0.44, "Si": 0.0, "Hf": 0.52, "Ge": 0.04, "Sr": 0.0}, "threshold_shift_V": 0.278, "largest_force_left_eV_per_angstrom": 0.087, "dopants": {"Ge": {"effective_coordination_number": 4.0, "oxygen_bond_angstrom": 1.767, "share_of_its_oxygens_on_Si": 0.12, "share_of_its_oxygens_on_Hf": 0.88}, "Sr": {"effective_coordination_number": 6.5, "oxygen_bond_angstrom": 2.672, "share_of_its_oxygens_on_Si": 0.67, "share_of_its_oxygens_on_Hf": 0.67}}, "Si_O_Si_bridges": 42, "oxygens_on_one_Si": 12, "O_O_bonds": 0}, "structure_from_the_learned_potentials": {"cell_angstrom": [10.5, 10.5, 28.0], "elements": "O O Si Si Si Si O Si O O O Si O O O O O O O O Si Si Si Si O O O O O O O Si O O O O O O Si O Si O O O Si Si Si Si O O Si Si Si O O O Si O O O O O O Si Si Si O O O O O O Hf O O O Hf O Hf O O Hf Hf O Hf O O O O Hf O Hf Hf O O O O O O O O O O O O O O O O Hf O O Hf Hf O Hf O O O O Hf Hf Hf O Hf Hf Hf Hf O O O O O O Hf O O O O Hf Hf O O Hf O Ge O Sr O O Sr Ge O O", "tags": "0100001111100111010100100100001000100110110110111110111110110001001100001121112222212221222111221122212121111112122221121212122112112221121121211111111111", "positions_angstrom": [[1.488, 1.186, 7.041], [4.024, 1.231, 10.406], [5.208, 3.607, 6.385], [2.001, 6.512, 8.606], [0.108, 1.765, 7.736], [2.524, 10.424, 6.815], [0.484, 3.1, 10.998], [9.791, 10.382, 12.579], [6.473, 1.512, 11.526], [4.49, 2.204, 12.84], [8.607, 0.162, 13.709], [10.142, 4.735, 8.036], [2.964, 9.984, 8.334], [8.693, 7.638, 13.755], [4.604, 9.256, 10.012], [0.115, 9.192, 13.292], [0.076, 7.246, 5.242], [4.82, 9.586, 15.124], [6.92, 10.474, 6.254], [4.958, 7.355, 11.92], [5.449, 0.636, 6.588], [6.545, 5.991, 6.527], [4.31, 5.817, 11.784], [3.738, 6.014, 6.25], [5.057, 3.62, 8.002], [6.622, 3.732, 9.92], [7.717, 6.801, 5.771], [5.443, 2.107, 5.908], [2.614, 6.814, 5.418], [1.752, 9.341, 5.884], [2.266, 7.354, 9.901], [5.653, 4.68, 9.065], [9.348, 0.839, 7.226], [1.266, 7.563, 7.61], [9.098, 10.123, 11.073], [9.539, 5.99, 7.215], [3.376, 6.123, 7.835], [2.76, 8.652, 12.025], [9.7, 4.096, 11.033], [9.103, 8.836, 6.357], [4.34, 8.825, 11.541], [10.409, 0.997, 9.237], [10.342, 3.314, 7.255], [0.581, 0.845, 12.289], [7.336, 2.468, 10.562], [9.23, 7.217, 6.171], [4.926, 1.125, 11.795], [3.575, 0.052, 15.536], [4.682, 5.287, 10.271], [9.341, 4.51, 9.474], [0.759, 2.422, 12.463], [4.172, 0.146, 9.213], [1.89, 7.382, 11.449], [8.444, 3.132, 11.538], [9.969, 5.107, 12.261], [0.306, 7.415, 11.656], [10.234, 7.62, 13.219], [7.96, 9.428, 8.451], [1.989, 3.301, 13.075], [7.906, 1.453, 9.454], [6.523, 4.466, 5.959], [3.907, 4.44, 5.822], [3.986, 0.092, 6.068], [8.918, 0.183, 9.539], [1.427, 7.761, 5.993], [8.323, 10.082, 7.024], [4.619, 4.965, 13.107], [2.674, 6.065, 12.019], [5.176, 6.732, 6.06], [1.083, 5.178, 8.646], [6.45, 5.825, 8.178], [5.37, 0.556, 8.207], [7.484, 1.256, 18.271], [0.763, 6.732, 14.115], [7.478, 4.25, 20.936], [4.89, 10.101, 12.379], [4.165, 6.665, 18.61], [9.087, 5.501, 19.037], [7.479, 8.031, 22.315], [0.484, 6.784, 20.733], [3.979, 4.256, 20.945], [5.729, 5.367, 21.219], [3.977, 8.034, 22.321], [9.006, 8.039, 18.628], [5.729, 0.122, 21.228], [0.479, 4.255, 20.945], [9.228, 1.485, 22.708], [5.746, 5.547, 19.16], [2.228, 1.49, 22.715], [3.978, 2.786, 22.339], [5.729, 1.487, 22.705], [0.201, 7.085, 18.654], [7.396, 6.876, 18.531], [2.624, 2.795, 18.19], [2.229, 9.182, 22.752], [2.229, 3.934, 22.758], [7.142, 5.194, 17.136], [5.481, 3.548, 15.434], [9.225, 3.93, 22.757], [0.482, 9.509, 20.935], [3.971, 1.537, 20.752], [7.082, 7.959, 16.462], [2.227, 6.74, 22.698], [3.299, 1.549, 15.081], [7.477, 1.532, 20.75], [0.254, 3.389, 17.886], [0.36, 5.809, 17.11], [8.213, 2.66, 17.08], [5.671, 2.706, 18.134], [1.981, 4.508, 17.367], [7.231, 0.042, 16.672], [3.967, 6.785, 20.735], [5.577, 9.226, 17.147], [0.481, 8.032, 22.32], [5.731, 9.178, 22.747], [2.229, 0.128, 21.233], [7.479, 9.505, 20.929], [2.237, 5.812, 18.995], [9.929, 8.872, 16.003], [3.977, 9.509, 20.935], [3.762, 3.344, 14.223], [0.478, 2.785, 22.34], [4.001, 1.46, 18.674], [9.23, 6.735, 22.687], [0.637, 1.552, 18.61], [9.229, 5.366, 21.219], [2.228, 5.372, 21.224], [8.246, 9.041, 15.166], [5.757, 0.256, 19.005], [5.732, 3.932, 22.758], [3.963, 0.16, 17.146], [2.252, 0.442, 19.196], [5.727, 6.738, 22.686], [0.48, 1.537, 20.753], [7.479, 2.783, 22.336], [4.087, 7.755, 16.969], [9.275, 0.7, 19.032], [9.227, 9.175, 22.745], [5.776, 8.064, 18.824], [9.135, 4.435, 17.2], [9.23, 0.122, 21.228], [4.101, 5.025, 17.274], [7.477, 6.779, 20.731], [0.417, 4.68, 14.067], [1.374, 8.485, 17.891], [5.672, 4.146, 17.079], [10.176, 2.788, 13.623], [3.315, 7.354, 14.688], [9.344, 4.563, 15.245], [0.663, 0.686, 16.869], [7.904, 2.538, 14.389], [0.94, 9.521, 16.567], [2.191, 4.5, 15.335], [2.257, 9.536, 15.375]]}, "structure_after_r2SCAN": {"cell_angstrom": [10.5, 10.5, 28.0], "elements": "O O Si Si Si Si O Si O O O Si O O O O O O O O Si Si Si Si O O O O O O O Si O O O O O O Si O Si O O O Si Si Si Si O O Si Si Si O O O Si O O O O O O Si Si Si O O O O O O Hf O O O Hf O Hf O O Hf Hf O Hf O O O O Hf O Hf Hf O O O O O O O O O O O O O O O O Hf O O Hf Hf O Hf O O O O Hf Hf Hf O Hf Hf Hf Hf O O O O O O Hf O O O O Hf Hf O O Hf O Ge O Sr O O Sr Ge O O", "tags": "0100001111100111010100100100001000100110110110111110111110110001001100001121112222212221222111221122212121111112122221121212122112112221121121211111111111", "positions_angstrom": [[1.488, 1.186, 7.041], [3.976, 1.284, 10.348], [5.208, 3.607, 6.385], [2.001, 6.512, 8.606], [0.108, 1.765, 7.736], [2.524, 10.424, 6.815], [0.487, 3.11, 10.883], [9.857, 10.441, 12.474], [6.509, 1.327, 11.298], [4.766, 2.492, 12.595], [8.689, 0.263, 13.607], [10.142, 4.735, 8.036], [2.964, 9.984, 8.334], [8.714, 7.708, 13.646], [4.626, 9.297, 10.039], [0.154, 9.242, 13.198], [0.076, 7.246, 5.242], [5.025, 9.598, 14.952], [6.92, 10.474, 6.254], [4.935, 7.472, 11.955], [5.449, 0.636, 6.588], [6.545, 5.991, 6.527], [4.333, 5.919, 11.757], [3.738, 6.014, 6.25], [5.057, 3.62, 8.002], [6.589, 3.712, 9.936], [7.717, 6.801, 5.771], [5.443, 2.107, 5.908], [2.614, 6.814, 5.418], [1.752, 9.341, 5.884], [2.31, 7.38, 9.871], [5.653, 4.68, 9.065], [9.348, 0.839, 7.226], [1.266, 7.563, 7.61], [9.117, 10.148, 11.013], [9.539, 5.99, 7.215], [3.376, 6.123, 7.835], [2.716, 8.711, 11.99], [9.684, 4.073, 10.969], [9.103, 8.836, 6.357], [4.295, 8.93, 11.567], [10.453, 0.981, 9.216], [10.342, 3.314, 7.255], [0.67, 0.86, 12.159], [7.35, 2.429, 10.481], [9.23, 7.217, 6.171], [4.946, 1.222, 11.69], [3.754, 0.065, 15.267], [4.722, 5.361, 10.266], [9.295, 4.507, 9.43], [0.861, 2.436, 12.329], [4.172, 0.146, 9.213], [1.886, 7.427, 11.404], [8.441, 3.089, 11.495], [9.983, 5.122, 12.147], [0.297, 7.454, 11.555], [10.249, 7.676, 13.12], [7.96, 9.428, 8.451], [2.119, 3.306, 12.878], [7.999, 1.519, 9.334], [6.523, 4.466, 5.959], [3.907, 4.44, 5.822], [3.986, 0.092, 6.068], [8.947, 0.195, 9.482], [1.427, 7.761, 5.993], [8.323, 10.082, 7.024], [4.656, 5.14, 13.117], [2.685, 6.116, 11.979], [5.176, 6.732, 6.06], [1.083, 5.178, 8.646], [6.45, 5.825, 8.178], [5.37, 0.556, 8.207], [7.602, 1.37, 18.08], [0.793, 6.784, 13.988], [7.601, 4.372, 20.697], [4.74, 10.259, 12.388], [4.283, 6.77, 18.398], [9.212, 5.623, 18.806], [7.602, 8.152, 22.076], [0.606, 6.906, 20.495], [4.102, 4.377, 20.707], [5.852, 5.488, 20.98], [4.1, 8.155, 22.082], [9.143, 8.151, 18.415], [5.852, 0.244, 20.989], [0.602, 4.376, 20.706], [9.351, 1.607, 22.469], [5.869, 5.626, 18.907], [2.351, 1.611, 22.476], [4.101, 2.907, 22.1], [5.852, 1.609, 22.466], [0.333, 7.203, 18.42], [7.526, 7.003, 18.294], [2.752, 2.88, 17.923], [2.352, 9.304, 22.513], [2.352, 4.056, 22.519], [7.267, 5.292, 16.902], [5.575, 3.576, 15.311], [9.348, 4.052, 22.518], [0.604, 9.63, 20.696], [4.094, 1.658, 20.513], [7.215, 8.062, 16.357], [2.35, 6.861, 22.46], [3.496, 1.528, 14.711], [7.6, 1.654, 20.511], [0.378, 3.488, 17.68], [0.486, 5.911, 16.886], [8.332, 2.767, 16.907], [5.794, 2.823, 17.982], [2.089, 4.607, 17.164], [7.354, 0.151, 16.485], [4.09, 6.906, 20.496], [5.697, 9.345, 17.002], [0.604, 8.154, 22.081], [5.854, 9.3, 22.508], [2.352, 0.25, 20.994], [7.602, 9.626, 20.69], [2.354, 5.908, 18.779], [10.053, 8.97, 15.832], [4.1, 9.631, 20.696], [3.883, 3.407, 14.071], [0.601, 2.907, 22.101], [4.115, 1.558, 18.429], [9.353, 6.857, 22.448], [0.76, 1.635, 18.357], [9.352, 5.487, 20.98], [2.351, 5.494, 20.985], [8.347, 9.159, 15.038], [5.863, 0.341, 18.771], [5.855, 4.053, 22.519], [4.092, 0.285, 16.878], [2.376, 0.54, 18.954], [5.85, 6.86, 22.447], [0.603, 1.659, 20.514], [7.602, 2.905, 22.097], [4.197, 7.889, 16.803], [9.405, 0.803, 18.801], [9.35, 9.297, 22.506], [5.893, 8.156, 18.656], [9.259, 4.538, 16.995], [9.353, 0.244, 20.989], [4.213, 5.152, 17.04], [7.6, 6.9, 20.492], [0.53, 4.73, 13.894], [1.514, 8.596, 17.663], [5.79, 4.263, 16.924], [10.301, 2.819, 13.502], [3.463, 7.306, 14.57], [9.453, 4.632, 15.053], [0.82, 0.786, 16.605], [7.981, 2.636, 14.244], [1.097, 9.613, 16.314], [2.306, 4.565, 15.139], [2.422, 9.569, 15.136]]}, "run_times": ["melt and quench of 2 cells with the learned potential PET-MAD, 64 runs (154 atoms): 1,842 to 5,367 s each on 4 vCPUs (AMD EPYC, Intel Xeon).", "r²SCAN relaxation, 128 runs (154 atoms): 109 to 813 s each on 16 vCPUs (AMD EPYC, Intel Xeon).", "HSE06 single point, 4 runs (154 atoms): 447 to 645 s each on 16 vCPUs (AMD EPYC)."]}